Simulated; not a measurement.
{"formula": "Sr2NiRh3Sn4", "space_group": "P-4m2", "property": "Mössbauer parameters", "of": {"nucleus": "119Sn"}, "method": {"name": "r²SCAN", "program": "dft", "known_error": "In our tests its isomer shifts missed 27 measured ones by 0.12 mm/s on average, and its splittings were typically a quarter off, and too large for tin(II)."}, "notes": ["The parameters are for atoms at rest. Velocities are for the γ ray of 23.87 keV. The splitting has the sign of eQVzz, for the excited level's tabulated quadrupole moment Q of −132 mb (Stone, IAEA, INDC(NDS)-0833, 2021). A site's number counts its element's sites in the structure's order.", "The isomer shift is against CaSnO₃ or SnO₂, from the density at the nucleus by a straight line that is fitted to the measured shifts of 27 sites. How well it ranks similar crystals hasn't been tested.", "Spin–orbit coupling is left out, which can move the gradients at and beside Sn. In our tests it moved some heavy elements' by next to nothing, and Bi's in Bi₂Se₃ by over half."], "values": {"sites": {"Sn1": {"isomer_shift_mm_per_s": 1.75, "quadrupole_splitting_mm_per_s": 0.7, "Vzz_1e21_V_per_m2": -8.42, "asymmetry": 0, "Vzz_axis": "along c"}, "Sn2": {"isomer_shift_mm_per_s": 1.75, "quadrupole_splitting_mm_per_s": 0.61, "Vzz_1e21_V_per_m2": -7.4, "asymmetry": 0, "Vzz_axis": "along c"}, "Sn3": {"isomer_shift_mm_per_s": 1.73, "quadrupole_splitting_mm_per_s": -0.36, "Vzz_1e21_V_per_m2": 4.16, "asymmetry": 0.59, "Vzz_axis": "at right angles to c"}}, "mean_isomer_shift_mm_per_s": 1.74}, "structure": {"cell": {"a": 4.59, "c": 10.458}, "sites": [["Sr", "2g", 0, 0.5, 0.2412], ["Ni", "1a", 0, 0, 0], ["Rh", "1b", 0.5, 0.5, 0], ["Rh", "2g", 0, 0.5, 0.6301], ["Sn", "1c", 0.5, 0.5, 0.5], ["Sn", "1d", 0, 0, 0.5], ["Sn", "2g", 0, 0.5, 0.8828]], "relaxed_in": "r²SCAN", "starting_structure": "a calculated one from the Alexandria database"}, "ground_state": {"method": "r²SCAN", "program": "dft", "energy_above_hull_meV_per_atom": 36, "magnetic_order": "none"}, "notes_on_the_results": {"notes": ["By Löwdin's projections, Sn1's valence shell holds 1.32 s and 2.62 p electrons, of which the p orbital along the axis of Vzz holds 0.97 electrons, and the two across it 0.82 each on average; Sn2's valence shell holds 1.32 s and 2.63 p electrons, of which the p orbital along the axis of Vzz holds 0.97 electrons, and the two across it 0.83 each on average; Sn3's valence shell holds 1.34 s and 2.85 p electrons, of which the p orbital along the axis of Vzz holds 0.98 electrons, and the two across it 0.94 each on average. These counts move charge from anions to cations, so they compare only between sites with like neighbours, and to about 0.03 electron. In our tests an imbalance of under 0.2 electron followed the gradient poorly. In a few test crystals an s electron was worth about +3.6 mm/s of shift, and a p electron −0.4."]}, "run_times": {"this_property": ["r²SCAN single point with electric field gradients (10 atoms, 1,800 k-points): 25 s on 16 vCPUs (AMD EPYC).", "r²SCAN single point with electric field gradients (10 atoms, 800 k-points): 67 s on 4 vCPUs (AMD EPYC).", "r²SCAN single point (10 atoms, 384 k-points): 49 s on 4 vCPUs (AMD EPYC).", "Together these used 14 vCPU-minutes."]}}